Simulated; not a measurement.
{"formula": "CsRb2Cu2Cl6", "space_group": "C2/m", "property": "plasma frequency and Fermi velocity", "method": {"name": "r²SCAN+U+rVV10 (U = 3 eV on Cu)", "program": "The DFT code and BoltzTraP2 26.3.1", "known_error": "In our tests on 28 metals, its plasma frequencies missed the measured ones by 13% in the median and were mostly too high, most of all in the magnets Fe and FeSn, at 1.7 and 2.6 times the measured."}, "notes": ["BoltzTraP2 interpolated the bands from 488 irreducible k-points. The sums over the Fermi surface are at 300 K, without spin–orbit coupling. The plasma frequency is Drude's, unscreened. All electrons are taken to have one mean free path λ, which isn't calculated. Correlations that make electrons heavier are left out.", "These figures depend on the U, and this method can leave a real Mott insulator metallic.", "These are the figures of the magnetic order that is given, and can change much with that order.", "The remaining notes are on the crystal's structure and ground state.", "r²SCAN+U+rVV10 can choose the wrong magnetic order, or give one to a crystal that really has none."], "caution": "Some of these results are doubtful; see the notes after them.", "structure": {"cell": {"a": 10.543, "b": 7.156, "c": 9.689, "beta": 106.77}, "sites": [["Cs", "2a", 0, 0, 0], ["Rb", "4i", 0.1863, 0, 0.6088], ["Cu", "4i", 0.4853, 0, 0.1721], ["Cl", "4i", 0.3274, 0, 0.9611], ["Cl", "8j", 0.0442, 0.2512, 0.3153]], "relaxed_in": "r²SCAN+U+rVV10 (U = 3 eV on Cu)", "starting_structure": "a calculated one from the Alexandria database"}, "values": {"plasma_frequency_eV": 0.77, "rms_fermi_velocity_1e5_m_per_s": 1.15, "resistivity_times_mean_free_path_1e-16_ohm_m2": 101, "lowest_plasma_frequency_eV": 0.06, "highest_plasma_frequency_eV": 1.33, "resistivity_times_mean_free_path_along_best_axis_1e-16_ohm_m2": 34.1, "resistivity_times_mean_free_path_along_worst_axis_1e-16_ohm_m2": null, "spin_polarisation_of_current_percent": -100}, "ground_state": {"method": "r²SCAN+U+rVV10", "program": "dft", "energy_above_hull_meV_per_atom": 72, "magnetic_order": "ferromagnetic", "kind_of_order_is_decided_in_this_method": false}, "notes_on_the_results": {"notes": ["The plasma frequency is 1.33 eV along b, 0.13 at 2° from c and 0.06 at 2° from the normal to the bc plane, with a root mean square of 0.77.", "The resistivity times λ is 34.1 × 10⁻¹⁶ Ω m² along b, 2500 at 3° from c and 16000 at 3° from the normal to the bc plane, with a harmonic mean of 101. A product of over 999 isn't given as a value, since it is only rough, and the k-mesh's noise can make it far too low.", "The mean plasma frequency is 0.00 eV for the majority spin and 0.77 eV for the minority spin, which add in squares. In these sums the two spins have 0.00 and 0.54 states per eV and atom. With one relaxation time, the current's spin polarisation is 100%, in favour of the minority spin.", "A plasma frequency under 0.2 eV may be mostly the k-mesh's noise.", "Its free electrons move almost only along one direction. Such a metal often opens a gap by a Peierls distortion, which needs a larger cell or less symmetry than the relaxation allows.", "The remaining notes are on the crystal's structure and ground state.", "The crystal's relaxation moved far from the starting structure.", "The magnetic order is undecided, since the lowest states are too close to rank with confidence.", "The ground state's Fermi level lies about 0.2 eV above a gap of about 0.6 eV, with 1 electron between them for every 11 atoms, and about 0.2 eV below a gap of about 3.5 eV, with 1 hole between them for every 11 atoms.", "The crystal comes out as a metal with its U, which suits insulators: a U favours moments, and an order of charges or orbitals that would open a gap can be missed."]}, "run_times": {"this_property": ["r²SCAN+U+rVV10 single point with band energies, 5 runs (11 atoms, 256 k-points, spin-polarised): from 35 s (bands at 73 k-points) to 2.0 min (bands at 320 k-points) on 16 vCPUs (Intel Xeon), summing to 5.2 min.", "BoltzTraP2, band interpolation and Boltzmann transport, 3 runs (11 atoms, 2 bands): from 2 s (73 irreducible k-points) to 2 s (488 irreducible k-points) on 4 vCPUs (Intel Xeon), summing to 6 s.", "Together these used 83 vCPU-minutes."]}}